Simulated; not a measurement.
{"formula": "CsAmW2O8", "space_group": "C2/c", "property": "band gap", "method": {"name": "HSE06, without phonons or spin–orbit coupling", "program": "our DFT code", "known_error": "We have no test on such magnets, and in our tests on four magnetic dioxides of actinides HSE06 missed the measured gap by 0.3 eV on average."}, "notes": ["With americium this gap may depend on the code: in our one test, of its diiodide, VASP's was 0.4 eV narrower than our DFT code's.", "HSE06 with spin–orbit coupling isn't set up here for magnets.", "Spin–orbit coupling, which is left out, splits a partly filled f shell, and may change this gap markedly.", "The remaining notes are on the crystal's structure and ground state.", "Rough estimates, from structures that learned potentials relaxed, put some other structures of this formula higher, and DFT didn't calculate them.", "Nearly all the compounds of Am from which the hull is built are copies of like elements' compounds, so a missing competing phase is likelier than usual.", "A partly filled 5f shell has several states in r²SCAN, and a calculation can end in one that is up to 0.1 eV per atom above the lowest, with another gap and another ranking of the magnetic orders. In our tests against measurement, r²SCAN bound trivalent americium too weakly, by about 0.8 eV for each Am atom, and tetravalent by 0.4. So it can make americium divalent where it really isn't.", "The ground state's moments on americium are the spins alone, without the orbital moments that spin–orbit coupling brings. In trivalent americium, the usual kind, the orbital moment cancels the spin, so americium may really have no moment.", "r²SCAN puts the filled 5f levels of americium too high and the empty ones too low, so the real gap may be much wider than r²SCAN's, as it was by 1.5 to 2 eV in our tests of three dioxides.", "The ground state's band edges weren't searched for again with spin–orbit coupling, so its gap with that may be too wide. The ground state's two gaps alone don't show whether spin–orbit coupling has inverted the bands.", "r²SCAN can choose the wrong magnetic order, or give one to a crystal that really has none."], "caution": "The crystal's structure or ground state is in some doubt; see the notes after the results.", "structure": {"cell": {"a": 10.877, "b": 10.79, "c": 7.678, "beta": 130.34}, "sites": [["Cs", "4e", 0, 0.1964, 0.25], ["Am", "4e", 0, 0.7733, 0.25], ["W", "8f", 0.191, 0.4975, 0.7267], ["O", "8f", 0.0231, 0.3953, 0.9709], ["O", "8f", 0.1373, 0.0775, 0.7026], ["O", "8f", 0.1842, 0.4348, 0.4311], ["O", "8f", 0.2286, 0.1547, 0.1382]], "relaxed_in": "r²SCAN", "starting_structure": "a guess, made by putting other elements into another crystal's structure, with its cell estimated from like compounds, by learned potentials and a fit to DFT's volumes"}, "values": {"band_gap_eV": 3.33, "gap_type": null, "least_direct_gap_eV": null, "band_gap_with_spin_orbit_eV": null}, "ground_state": {"method": "r²SCAN", "program": "our DFT code", "energy_above_hull_meV_per_atom": 0, "band_gap_eV": 0.69, "band_gap_with_spin_orbit_eV": 0.38, "magnetic_order": "ferromagnetic", "kind_of_order_is_decided_in_this_method": false}, "notes_on_the_results": {"notes": ["Whether the gap is direct is left open, since the calculated cell, of 48 atoms, is nearly 2 copies of a smaller one, whose bands it folds together.", "The remaining notes are on the crystal's structure and ground state.", "The magnetic order is undecided, since the lowest states are too close to rank with confidence.", "A distortion to a lower symmetry shifts atoms by up to 0.07 Å, which is averaged out in the structure that is given."]}, "run_times": {"this_property": ["Our DFT code, HSE06 single point with band energies, 2 runs (48 atoms, 12 k-points, bands at 7 k-points, spin-polarised): 25 to 43 min each on 32 vCPUs (Intel Xeon).", "Our DFT code, PBEsol+U single point, 2 runs (48 atoms, 4 k-points, spin-polarised): 88 s to 5.1 min each on 4 vCPUs (Intel Xeon).", "Our DFT code, PBEsol+U search for the lowest filling of the orbitals (48 atoms, 4 k-points, spin-polarised, light settings): 3.3 min on 16 vCPUs (Intel Xeon).", "Together these used 38 vCPU-hours."]}}